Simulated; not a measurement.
{"formula": "ZrMnIr", "space_group": "Imma", "property": "surface energy and work function", "of": {"face": "(1 0 1)", "terminations": ["Zr, with Mn at 0.52 Å beneath it as cut", "MnIr2, with Zr at 1.54 Å beneath it as cut"]}, "method": {"name": "r²SCAN on a slab", "program": "dft", "known_error": "In our r²SCAN tests on four faces of Fe and Ni, work functions were 0.25 to 1.0 eV too low, and Fe's mean surface energy matched measurement; other magnets' are untested."}, "notes": ["The slab was started in the crystal's magnetic order, and no other was tried at the face.", "The surface stress is rough: in our test on one face of a metal, it went from 0.8 to 1.9 N/m with the mesh and the thickness.", "The moments are sizes, for each element's outermost atoms, however deep those lie. Each is within a sphere whose radius is about 0.4 of its atom's shortest bond, so a change in that bond at the face changes the value by that alone.", "The slab's two sides differ, so its energy and stress are their means, and any pair of numbers is in the order of the terminations.", "The slab is bare and stoichiometric. A learned potential (PET-OMat) chose its cut and starting positions, from which r²SCAN relaxed it, with its middle held. A reconstruction may have been missed, and no other thickness was tried.", "The values leave out spin–orbit coupling.", "The remaining notes are on the crystal's structure and ground state.", "r²SCAN can give a metal moments that are too large, or that the real one lacks, and can choose the wrong order.", "r²SCAN's large moments on Mn made several metals' volumes over 5% too large in our tests."], "caution": "The crystal's structure or ground state is in some doubt; see the notes after the results.", "structure": {"cell": {"a": 5.029, "b": 5.391, "c": 7.217}, "sites": [["Zr", "4e", 0, 0.25, 0.6259], ["Mn", "4c", 0.25, 0.25, 0.25], ["Ir", "4a", 0, 0, 0]], "relaxed_in": "r²SCAN", "starting_structure": "a calculated one from the Alexandria database", "slab": {"atoms": 48, "thickness_A": 16.5, "surface_cell": {"a": 5.39, "b": 8.8, "gamma": 90.0}}}, "values": {"mean_surface_energy_J_per_m2": 2.21, "work_function_eV": [3.96, 4.37], "mean_tensile_surface_stress_averaged_over_directions_N_per_m": 0.2, "outer_atoms_move_out_from_slab_middle_A": [{"Zr": -0.23}, {"Mn": {"least": 0.17, "greatest": 0.31}, "Ir": -0.25}], "moment_within_spheres_of_topmost_atoms_μB": [{"Mn": 3.91}, {"Mn": 3.96}], "their_moment_within_spheres_in_the_crystal_μB": [{"Mn": 3.17}, {"Mn": 3.17}]}, "ground_state": {"method": "r²SCAN", "program": "dft", "energy_above_hull_meV_per_atom": 0, "magnetic_order": "antiferromagnetic"}, "notes_on_the_results": {"notes": ["The cut breaks 25.3 Zr–Ir (2.99 to 3.03 Å), 12.7 Zr–Mn (2.99 to 3.13 Å), 8.4 Mn–Ir (2.57 to 2.59 Å), 4.2 Mn–Mn (2.46 to 2.57 Å) and 4.2 Zr–Zr (3.09 Å) bonds per nm², for the two new faces together.", "Another cut of this face gives 2.3 J/m², as the mean of its two sides.", "Another cut of this face gives 2.36 J/m².", "The remaining notes are on the crystal's structure and ground state.", "In its magnetic order, a distortion shifts atoms by up to 0.03 Å, which is averaged out in the structure that is given."]}, "run_times": {"this_property": ["The learned potential PET-OMat, first guess at the structure, which DFT may not use (24 atoms): 12 s on 4 vCPUs (Intel Xeon).", "The learned potential PET-OMat, screening and relaxations of candidate slabs, 3 runs (at most 96 atoms): from 49 s (1 face) to 2.9 min (8 faces) on 16 vCPUs (AMD EPYC), summing to 5.6 min.", "r²SCAN relaxation in a fixed cell, 5 runs (spin-polarised, cell with vacuum): from 4.0 min (48 atoms, 28 k-points, 5 steps) to 20 min (48 atoms, 35 k-points, 9 steps) on 16 vCPUs, summing to 49 min.", "r²SCAN relaxation in a fixed cell (72 atoms, 16 k-points, spin-polarised, cell with vacuum, 8 steps): 16 s on one H100 GPU.", "r²SCAN relaxation in a fixed cell (96 atoms, 20 k-points, spin-polarised, cell with vacuum, 8 steps): 43 min on 32 vCPUs (Intel Xeon).", "r²SCAN single point, 7 runs (spin-polarised): from 2.5 min (24 atoms, 576 k-points) to 14 min (48 atoms, 66 k-points, cell with vacuum) on 16 vCPUs, summing to 41 min.", "r²SCAN single point, 3 runs (spin-polarised): from 7 s (24 atoms, 594 k-points) to 12 s (48 atoms, 77 k-points, cell with vacuum) on one H100 GPU, summing to 30 s.", "r²SCAN single point (96 atoms, 42 k-points, spin-polarised, cell with vacuum): 25 min on 32 vCPUs (Intel Xeon).", "Together these used 62 vCPU-hours and 46 s of an H100.", "These runs were for 7 cuts of its faces together."]}}